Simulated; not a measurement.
{"formula": "Zr6InC", "space_group": "R-3", "property": "Bader charges", "method": {"name": "r²SCAN, with Bader's analysis of the density", "program": "our DFT code", "known_error": "In our tests on over 100 crystals, our DFT code's and VASP's mean charges of an element differed by 0.01 e in the median, and by about 0.3 e at most, in perchlorates, where our DFT code's match a calculation with all the electrons."}, "notes": ["A Bader charge is not an oxidation state: in a salt it's usually smaller, and in an alloy it also counts how the atoms share the space.", "Our own script averages the atoms' charges, and gives any maximum of the density on a bond between two like atoms of a non-metal or metalloid to those atoms.", "Electrons between the atoms, as in an electride, count as an atom's unless the density has a maximum there."], "caution": "The crystal's structure or ground state is in some doubt; see the notes after the results.", "values": {"mean_charges_e": {"Zr": 0.65, "In": -1.49, "C": -2.39}, "mean_basin_volumes_Å3": {"Zr": 20.6, "In": 30.1, "C": 14.9}}, "structure": {"cell": {"a": 8.648, "c": 7.805}, "sites": [["Zr", "18f", 0.0733, 0.245, 0.6616], ["In", "3a", 0, 0, 0], ["C", "3b", 0, 0, 0.5]], "relaxed_in": "r²SCAN", "starting_structure": "a calculated one from the Alexandria database"}, "ground_state": {"method": "r²SCAN", "program": "our DFT code", "energy_above_hull_meV_per_atom": 80, "magnetic_order": "ferromagnetic", "kind_of_order_is_decided_in_this_method": false}, "notes_on_the_results": {"notes": ["The remaining notes are on the crystal's structure and ground state.", "The magnetic order is undecided, since the lowest states are too close to rank with confidence. DFT often gives a metal weak moments that the real one lacks, so this one's may not be real."]}, "run_times": {"this_property": ["Our DFT code, r²SCAN single point with Bader charges (8 atoms, 540 k-points, spin-polarised): 47 s on 16 vCPUs (Intel Xeon)."]}}